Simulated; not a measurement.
{"formula": "BaNbO2N", "space_group": "P4/mmm", "property": "orbital make-up of the electronic states", "method": {"name": "r²SCAN, with Löwdin's projections of the states", "program": "our DFT code", "known_error": "In our tests on 61 crystals, our DFT code and VASP agreed within 0.05 eV on a centre and 1 point on a share nine times in ten, but another choice of orbitals often changes a share by 10 to 60% of itself, and typically moves a centre by 0.1 eV, or by 0.3 for an early metal's d and 0.7 for a metal's p."}, "notes": ["Our DFT code projects the states on free atoms' orbitals, made orthogonal by Löwdin's method, and our own script averages over energy, so counts and shares are approximate.", "A shell's centre is the mean energy of the middle 80% of its filled states, over all its element's atoms, and its marks are the means around their 10% and 90% points. Its count includes its share of the bonds, so a formally empty shell has one too.", "What a shell has below the lowest energy that is counted, as in the 2s bands of N, O and F, is left out, so its count can be short.", "Energies are from the valence-band top, and states are counted down to −12 eV, or −17 for Ba 5p. A shell may have gaps between its marks, so its centre is a mean and needn't be a level. Weight in a distant band can pull a mark far out, and the centre too.", "The shares of the highest filled and the lowest empty state are means over any states that are degenerate with them. Those within 0.3 eV can differ, since a flatter band nearby can outweigh that state.", "The rest of the states lies in shells that aren't named, such as most elements' outer s, or in no orbital, as between the atoms. Most metals' empty p shells aren't projected on, so their neighbours' counts and shares take in part of that weight.", "The empty d shell of Ba is projected on for the shares, and not for the counts.", "The d shell of Ba is wide enough to take in part of the neighbours' states, so its weight in the filled states can be too high.", "These states are calculated without spin–orbit coupling, which would split Ba 5p."], "caution": "The crystal's structure or ground state is in some doubt; see the notes after the results.", "values": {"filled_shells": {"Ba 5p": {"electrons_per_atom": 5.9, "centre_eV": -11.73, "lower_mark_eV": -12.5, "upper_mark_eV": -9.8}, "Nb 4d": {"electrons_per_atom": 2.7, "centre_eV": -4.3, "lower_mark_eV": -6.5, "upper_mark_eV": -1.6}, "O 2p": {"electrons_per_atom": 5.0, "centre_eV": -4.05, "lower_mark_eV": -5.9, "upper_mark_eV": -2.1}, "N 2p": {"electrons_per_atom": 4.3, "centre_eV": -1.83, "lower_mark_eV": -4.5, "upper_mark_eV": -0.6}}, "shares_within_0.3_eV_of_the_valence_band_top_percent": {"N 2p": 80, "O 2p": 8, "Nb 4d": 7, "Ba 5d": 1, "the rest": 4}, "shares_within_0.3_eV_of_the_conduction_band_bottom_percent": {"Nb 4d": 92, "Ba 5d": 4, "O 2p": 2, "N 2p": 1, "the rest": 1}, "shares_of_the_highest_filled_state_percent": {"N 2p": 85, "O 2p": 11, "the rest": 4}, "shares_of_the_lowest_empty_state_percent": {"Nb 4d": 94, "Ba 5d": 6}}, "structure": {"cell": {"a": 4.117, "c": 4.099}, "sites": [["Ba", "1a", 0, 0, 0], ["Nb", "1d", 0.5, 0.5, 0.5], ["O", "2e", 0, 0.5, 0.5], ["N", "1c", 0.5, 0.5, 0]], "relaxed_in": "r²SCAN", "starting_structure": "a calculated one from the Open Quantum Materials Database"}, "ground_state": {"method": "r²SCAN", "program": "our DFT code", "energy_above_hull_meV_per_atom": 88, "magnetic_order": "none"}, "notes_on_the_results": {"notes": ["The highest energy at which Ba 5p holds most of the states is −10.71 eV, and the next band begins 3.95 eV above that.", "The remaining notes are on the crystal's structure and ground state.", "The crystal's relaxation began in space group I4/mcm with 10 atoms in the primitive cell, and ended within 0.03 Å of the higher symmetry of space group P4/mmm.", "The crystal lies 88 meV per atom above another structure of this formula, one from our own calculations in space group Pmc2_1.", "In r²SCAN, a gap as narrow as this crystal's is often half the real one, or less."]}, "run_times": {"this_property": ["Our DFT code, r²SCAN single point with density of states, 2 runs (5 atoms, 7×7×7 k-mesh, 14×14×14 k-mesh for the density of states): 22 s each on 4 vCPUs (Intel Xeon).", "Of these, the runs added for the analysis of the shells (methods run: r²SCAN) used 88 vCPU-seconds.", "Of these, the runs added for the analysis of the band edges (methods run: r²SCAN) used 88 vCPU-seconds.", "A calculation may also rest on runs that weren't added for it."]}}